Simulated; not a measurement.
{"formula": "V2W3Cr", "space_group": "Cmmm", "property": "orbital make-up of the electronic states", "method": {"name": "r²SCAN, with Löwdin's projections of the states", "program": "our DFT code", "known_error": "In our tests on 61 crystals, our DFT code and VASP agreed within 0.05 eV on a centre and 1 point on a share nine times in ten, but another choice of orbitals often changes a share by 10 to 60% of itself, and typically moves a centre by 0.1 eV, or by 0.3 for an early metal's d and 0.7 for a metal's p."}, "notes": ["Our DFT code projects the states on free atoms' orbitals, made orthogonal by Löwdin's method, and our own script averages over energy, so counts and shares are approximate.", "A shell's centre is the mean energy of the middle 80% of its filled states, over all its element's atoms, and its marks are the means around their 10% and 90% points. Its count includes its share of the bonds, so a formally empty shell has one too.", "Energies are from the Fermi level, and states are counted down to −17 eV. A shell may have gaps between its marks, so its centre is a mean and needn't be a level. Weight in a distant band can pull a mark far out, and the centre too.", "Densities of states are of both spins, and are converged to about 5%, except beside narrow peaks and in dips. Those at the Fermi level are averaged over about 0.1 eV, so beside a steep edge they take in its tail.", "The rest of the states lies in shells that aren't named, such as most elements' outer s, or in no orbital, as between the atoms. Most metals' empty p shells aren't projected on, so their neighbours' counts and shares take in part of that weight.", "These states are calculated without spin–orbit coupling, which would split W 5d.", "The remaining notes are on the crystal's structure and ground state.", "r²SCAN puts the magnetic metals Cr, Fe and Co too low in energy beside many of their compounds, so one that has been made can seem unstable, most of all where that element is among its competing phases."], "values": {"filled_shells": {"V 3d": {"electrons_per_atom": 3.9, "centre_eV": -1.77, "lower_mark_eV": -4.0, "upper_mark_eV": -0.5}, "W 5d": {"electrons_per_atom": 5.0, "centre_eV": -2.47, "lower_mark_eV": -4.4, "upper_mark_eV": -0.8}, "Cr 3d": {"electrons_per_atom": 5.2, "centre_eV": -2.0, "lower_mark_eV": -4.0, "upper_mark_eV": -0.7}}, "states_at_the_fermi_level_per_eV_per_atom": 0.46, "mean_states_per_eV_per_atom_in_ranges_from_the_fermi_level": {"−1.5 to 0 eV": 1.25, "−0.3 to 0 eV": 0.54, "0 to 0.3 eV": 0.45, "0 to 1.5 eV": 0.59}, "shares_at_the_fermi_level_percent": {"V 3d": 35, "W 5d": 31, "Cr 3d": 14, "the rest": 21}, "states_at_the_fermi_level_per_eV_per_atom_of_its_element": {"V 3d": 0.47, "W 5d": 0.28, "Cr 3d": 0.37}}, "structure": {"cell": {"a": 4.306, "b": 12.922, "c": 6.102}, "sites": [["V", "2a", 0, 0, 0], ["V", "2d", 0, 0, 0.5], ["V", "4i", 0, 0.3329, 0], ["W", "4l", 0, 0.5, 0.2523], ["W", "8n", 0, 0.1677, 0.2534], ["Cr", "4j", 0, 0.3333, 0.5]], "relaxed_in": "r²SCAN", "starting_structure": "a calculated one from the Alexandria database"}, "ground_state": {"method": "r²SCAN", "program": "our DFT code", "energy_above_hull_meV_per_atom": 56, "magnetic_order": "none"}, "notes_on_the_results": {"notes": ["Within 1.5 eV of the Fermi level the density of states, per eV and atom and averaged over about 0.1 eV, is highest (1.71) at −0.95 eV. It stays above half of that from −2.63 to −0.33 eV, which reaches beyond those 1.5 eV. Within 1.5 eV of the Fermi level it is lowest (0.43) at +0.30 eV."]}, "run_times": {"this_property": ["Our DFT code, r²SCAN single point with density of states (12 atoms, 486 k-points, 2,816-point k-mesh for the density of states): 64 s on 16 vCPUs (Intel Xeon)."]}}